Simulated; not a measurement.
{"material": "Ir(111) on SrO(001) (rock salt structure)", "family": "metal films on oxides and halides", "design": {"metal": "Ir(111)", "substrate": "SrO(001)"}, "interface": "Ir(111) on SrO(001) (rock salt structure)", "metal_structure": "fcc", "model": "A clean film on a clean face, at 0 K. It is strained to a common cell with at least six of its atoms to a layer, and never to a smaller one or a multiple of that, even where the two lattices match, so it usually meets the face at many different sites. The work of adhesion is the work to part them, or twice the metal's surface energy if that is less. The contact angle follows from it by the Young–Dupré equation.", "method": "r²SCAN+rVV10 with PAW at 450 eV, in the DFT code. The learned potential PET-MAD searched for the face's reconstruction and the film's placing, and DFT relaxed the lowest that it found, with the ceramic's lower half held and the film's outer layers rigid. There is no dipole correction. Each material's crystal and surface energy, and an insulator's band edges, were calculated once beforehand, and aren't among this design's timed runs.", "check_against_measurements": {"summary": "The work of adhesion was compared with published wetting, mostly read at second hand (Harding 1970, Ogino 1973, Li 1992, Gladkikh 2015, and others). Nearly all is of liquid drops, whose works were divided by 0.78, the median ratio of the liquids' measured tensions to the calculated surface energies. On 46 pairs, changes were 0.73 J/m² off, against 0.84 for predicting none, but changes of substrate alone were no better than predicting none, and Fe, Co and Ni on silica came out about 1 J/m² too low. So the least change is supported only for a change of metal. A single contact angle, fitted to all pairs, does better, at 0.60. Pairs that reacted in the laboratory were left out, though some are allowed here, such as Ti on MgO. The angle was not scored, and the height and the barrier are unchecked. Three pairs that were found later, on Y₂O₃ and BaTiO₃, were missed by 0.4 to 0.6 J/m², and leave those figures nearly as they are. Only 16 of the listed crystals were compared, so the rest are unchecked, as are films of Sb, Bi and compounds.", "properties": {"work of adhesion": {"bar": "missed, with an error in a change of 0.73 J/m² where at most 0.45 was allowed, and 73% of signs right where 80% were needed", "least_change_taken_as_resolved": "0.8 J/m²"}}, "failed": {"a work of adhesion's change between two substrates": "an error in a change of 0.68 J/m², against a bar of 0.45 and 0.60 for predicting no change"}}, "work_of_adhesion_J_per_m2": 1.03, "work_to_part_J_per_m2": 1.03, "work_to_part_before_sides_relax_J_per_m2": 1.77, "work_to_part_by_PET_MAD_J_per_m2": 0.83, "given_back_as_sides_relax_J_per_m2": {"film": 0.37, "ceramic": 0.36}, "contact_angle_degrees": 130, "metal_surface_energy_J_per_m2": 2.91, "ceramic_surface_energy_mean_of_both_faces_J_per_m2": 0.76, "first_layer_above_highest_ceramic_atom_angstrom": 2.47, "first_layer_to_nearest_ceramic_atom": {"Ir–O": {"least_angstrom": 2.0, "mean_angstrom": 3.39, "film_atoms": 15, "film_atoms_near_the_least": 2, "near_means_within_angstrom": 0.35}, "Ir–Sr": {"least_angstrom": 3.12, "mean_angstrom": 3.39, "film_atoms": 15, "film_atoms_near_the_least": 11, "near_means_within_angstrom": 0.35}}, "in_the_top_angstrom_of_a_cell_of_the_bare_face": "1 Sr and 1 O", "area_angstrom2": 92.5, "film_principal_strains": [0.0032, -0.0347], "angle_as_laid_between_film_shortest_in_plane_bond_and_face_shortest_repeat_degrees": 5.2, "k_mesh": [3, 2, 1], "electron_barrier_with_HSE06_edges_eV": 2.94, "ceramic_HSE06_gap_on_its_mesh_eV": 4.79, "barrier_range_over_the_middle_atoms_eV": 0.72, "barrier_definition": "The bulk's HSE06 conduction edge, lined up on the electrostatic potential at the slab's middle atoms, less the slab's r²SCAN+rVV10 Fermi level. The range is the span of those atoms' line-ups. That span is between single sites of a thin, relaxed slab, and isn't the mean's error. In 173 test designs the innermost atoms alone moved the mean by at most about 0.25 eV.", "bulk_HSE06_and_r2SCAN_edges_seconds_on_16_CPUs": 6, "structure_relaxed_by_PET_MAD": {"cell_angstrom": [[3.635, 7.269, 0.0], [-10.904, 3.635, 0.0], [0.0, 0.0, 28.524]], "elements": ["O", "O", "O", "O", "O", "O", "O", "Sr", "Sr", "Sr", "Sr", "Sr", "Sr", "Sr", "O", "O", "O", "O", "O", "O", "O", "Sr", "Sr", "Sr", "Sr", "Sr", "Sr", "Sr", "O", "O", "O", "O", "O", "O", "O", "Sr", "Sr", "Sr", "Sr", "Sr", "Sr", "Sr", "O", "O", "O", "O", "O", "O", "O", "Sr", "Sr", "Sr", "Sr", "Sr", "Sr", "Sr", "Ir", "Ir", "Ir", "Ir", "Ir", "Ir", "Ir", "Ir", "Ir", "Ir", "Ir", "Ir", "Ir", "Ir", "Ir", "Ir", "Ir", "Ir", "Ir", "Ir", "Ir", "Ir", "Ir", "Ir", "Ir", "Ir", "Ir", "Ir", "Ir", "Ir", "Ir", "Ir", "Ir", "Ir", "Ir", "Ir", "Ir", "Ir", "Ir", "Ir", "Ir", "Ir", "Ir", "Ir", "Ir", "Ir", "Ir", "Ir", "Ir", "Ir", "Ir", "Ir", "Ir", "Ir", "Ir", "Ir", "Ir", "Ir", "Ir", "Ir"], "positions_angstrom": [[-5.452, 5.451, 5.555], [-5.452, 9.086, 5.555], [-1.817, 5.451, 5.555], [-1.817, 9.086, 5.555], [-9.087, 5.451, 5.555], [1.817, 5.451, 5.555], [-1.817, 1.817, 5.555], [-7.27, 3.634, 5.5], [-7.27, 7.269, 5.5], [-3.635, 3.634, 5.5], [-3.635, 7.269, 5.5], [-7.27, 10.904, 5.5], [-0.0, 3.634, 5.5], [-0.0, 7.269, 5.5], [-7.27, 3.635, 8.036], [-7.27, 7.27, 8.036], [-3.635, 3.635, 8.036], [-3.635, 7.27, 8.036], [0.0, 0.0, 8.036], [0.0, 3.635, 8.036], [0.0, 7.27, 8.036], [-5.452, 5.452, 8.036], [-5.452, 9.087, 8.036], [-1.817, 5.452, 8.036], [-5.452, 1.817, 8.036], [-9.087, 5.452, 8.036], [1.817, 5.452, 8.036], [-1.817, 1.817, 8.036], [-5.444, 5.457, 10.602], [-5.445, 9.086, 10.599], [-1.725, 5.453, 10.713], [-5.404, 1.792, 10.631], [-9.118, 5.483, 10.633], [1.739, 5.454, 10.714], [-1.81, 1.821, 10.679], [-7.263, 3.634, 10.6], [-7.257, 7.265, 10.631], [-3.636, 3.649, 10.646], [-3.637, 7.276, 10.63], [0.011, -0.014, 10.643], [0.013, 3.628, 10.62], [-0.002, 7.279, 10.624], [-7.25, 3.638, 13.013], [-7.266, 7.271, 13.045], [-3.6, 3.66, 13.055], [-3.606, 7.284, 13.043], [-10.911, 3.62, 13.046], [0.071, 3.531, 13.681], [-0.029, 7.378, 13.666], [-5.461, 5.478, 13.285], [-5.424, 9.064, 13.284], [-1.973, 5.482, 13.384], [-1.903, 9.192, 13.286], [-8.979, 5.346, 13.282], [1.994, 5.427, 13.383], [-1.8, 1.821, 13.307], [-0.121, 7.645, 15.672], [1.16, 10.191, 16.378], [-1.472, 9.878, 16.418], [-4.214, 9.726, 16.423], [2.339, 12.544, 16.442], [-0.346, 12.353, 16.431], [-2.996, 12.086, 16.427], [-5.744, 11.927, 16.421], [2.529, 7.979, 16.387], [0.916, 14.774, 16.37], [-1.783, 14.54, 16.408], [-4.475, 14.314, 16.376], [3.822, 10.506, 15.689], [-3.229, 16.731, 16.43], [4.981, 12.88, 16.45], [1.299, 7.132, 18.623], [2.526, 9.549, 18.575], [-0.136, 9.282, 18.616], [-2.802, 9.057, 18.608], [3.728, 11.96, 18.632], [1.068, 11.72, 18.629], [-1.598, 11.478, 18.631], [-4.27, 11.244, 18.631], [-6.938, 11.004, 18.628], [2.298, 14.172, 18.581], [-0.382, 13.901, 18.607], [-3.057, 13.652, 18.607], [-5.73, 13.437, 18.594], [-1.838, 16.091, 18.621], [-4.51, 15.836, 18.623], [2.7, 6.478, 20.81], [3.912, 8.901, 20.81], [1.246, 8.659, 20.81], [-1.419, 8.416, 20.81], [5.124, 11.324, 20.81], [2.458, 11.082, 20.81], [-0.208, 10.84, 20.81], [-2.873, 10.597, 20.81], [-5.538, 10.355, 20.81], [3.67, 13.505, 20.81], [1.004, 13.263, 20.81], [-1.661, 13.02, 20.81], [-4.327, 12.778, 20.81], [-0.45, 15.444, 20.81], [-3.115, 15.201, 20.81], [-0.046, 7.77, 23.024], [1.166, 10.193, 23.024], [-1.5, 9.951, 23.024], [-4.165, 9.709, 23.024], [2.377, 12.616, 23.024], [-0.288, 12.374, 23.024], [-2.954, 12.132, 23.024], [-5.619, 11.89, 23.024], [2.62, 8.012, 23.024], [0.923, 14.797, 23.024], [-1.742, 14.555, 23.024], [-4.408, 14.313, 23.024], [3.831, 10.436, 23.024], [-3.196, 16.736, 23.024], [5.043, 12.859, 23.024]]}, "structure_relaxed_by_DFT": {"cell_angstrom": [[3.635, 7.269, 0.0], [-10.904, 3.635, 0.0], [0.0, 0.0, 28.524]], "elements": ["O", "O", "O", "O", "O", "O", "O", "Sr", "Sr", "Sr", "Sr", "Sr", "Sr", "Sr", "O", "O", "O", "O", "O", "O", "O", "Sr", "Sr", "Sr", "Sr", "Sr", "Sr", "Sr", "O", "O", "O", "O", "O", "O", "O", "Sr", "Sr", "Sr", "Sr", "Sr", "Sr", "Sr", "O", "O", "O", "O", "O", "O", "O", "Sr", "Sr", "Sr", "Sr", "Sr", "Sr", "Sr", "Ir", "Ir", "Ir", "Ir", "Ir", "Ir", "Ir", "Ir", "Ir", "Ir", "Ir", "Ir", "Ir", "Ir", "Ir", "Ir", "Ir", "Ir", "Ir", "Ir", "Ir", "Ir", "Ir", "Ir", "Ir", "Ir", "Ir", "Ir", "Ir", "Ir", "Ir", "Ir", "Ir", "Ir", "Ir", "Ir", "Ir", "Ir", "Ir", "Ir", "Ir", "Ir", "Ir", "Ir", "Ir", "Ir", "Ir", "Ir", "Ir", "Ir", "Ir", "Ir", "Ir", "Ir", "Ir", "Ir", "Ir", "Ir", "Ir", "Ir"], "positions_angstrom": [[-5.452, 5.451, 5.555], [-5.452, 9.086, 5.555], [-1.817, 5.451, 5.555], [-1.817, 9.086, 5.555], [-9.087, 5.451, 5.555], [1.817, 5.451, 5.555], [-1.817, 1.817, 5.555], [-7.27, 3.634, 5.5], [-7.27, 7.269, 5.5], [-3.635, 3.634, 5.5], [-3.635, 7.269, 5.5], [-7.27, 10.904, 5.5], [-0.0, 3.634, 5.5], [-0.0, 7.269, 5.5], [-7.27, 3.635, 8.036], [-7.27, 7.27, 8.036], [-3.635, 3.635, 8.036], [-3.635, 7.27, 8.036], [0.0, 0.0, 8.036], [0.0, 3.635, 8.036], [0.0, 7.27, 8.036], [-5.452, 5.452, 8.036], [-5.452, 9.087, 8.036], [-1.817, 5.452, 8.036], [-5.452, 1.817, 8.036], [-9.087, 5.452, 8.036], [1.817, 5.452, 8.036], [-1.817, 1.817, 8.036], [-5.447, 5.463, 10.623], [-5.449, 9.082, 10.623], [-1.719, 5.46, 10.737], [-5.401, 1.794, 10.651], [-9.128, 5.482, 10.652], [1.729, 5.45, 10.738], [-1.811, 1.822, 10.696], [-7.265, 3.638, 10.581], [-7.261, 7.264, 10.617], [-3.634, 3.656, 10.626], [-3.636, 7.281, 10.614], [0.009, -0.014, 10.627], [0.008, 3.625, 10.581], [0.002, 7.286, 10.588], [-7.26, 3.638, 12.984], [-7.293, 7.261, 13.038], [-3.583, 3.669, 13.023], [-3.596, 7.288, 13.032], [-10.939, 3.615, 13.025], [0.083, 3.483, 13.814], [-0.039, 7.418, 13.778], [-5.465, 5.48, 13.238], [-5.425, 9.067, 13.237], [-1.971, 5.5, 13.338], [-1.895, 9.213, 13.248], [-8.99, 5.337, 13.251], [1.982, 5.421, 13.338], [-1.801, 1.829, 13.284], [-0.117, 7.683, 15.763], [1.134, 10.194, 16.334], [-1.514, 9.908, 16.359], [-4.22, 9.724, 16.356], [2.316, 12.56, 16.385], [-0.357, 12.346, 16.367], [-3.002, 12.08, 16.364], [-5.713, 11.888, 16.369], [2.554, 7.983, 16.342], [0.88, 14.774, 16.32], [-1.783, 14.542, 16.357], [-4.449, 14.33, 16.321], [3.801, 10.467, 15.806], [-3.23, 16.72, 16.361], [4.997, 12.871, 16.391], [1.301, 7.123, 18.55], [2.526, 9.547, 18.5], [-0.144, 9.269, 18.53], [-2.812, 9.045, 18.542], [3.722, 11.948, 18.548], [1.064, 11.712, 18.562], [-1.604, 11.467, 18.56], [-4.275, 11.235, 18.562], [-6.939, 10.995, 18.557], [2.299, 14.158, 18.5], [-0.384, 13.892, 18.544], [-3.06, 13.649, 18.541], [-5.734, 13.428, 18.518], [-1.846, 16.079, 18.553], [-4.52, 15.828, 18.548], [2.689, 6.472, 20.744], [3.901, 8.895, 20.744], [1.235, 8.653, 20.744], [-1.43, 8.411, 20.744], [5.112, 11.318, 20.744], [2.447, 11.076, 20.744], [-0.219, 10.834, 20.744], [-2.884, 10.592, 20.744], [-5.55, 10.349, 20.744], [3.658, 13.499, 20.744], [0.993, 13.257, 20.744], [-1.673, 13.015, 20.744], [-4.338, 12.772, 20.744], [-0.461, 15.438, 20.744], [-3.127, 15.196, 20.744], [-0.057, 7.765, 22.957], [1.154, 10.188, 22.957], [-1.511, 9.945, 22.957], [-4.177, 9.703, 22.957], [2.366, 12.611, 22.957], [-0.3, 12.369, 22.957], [-2.965, 12.126, 22.957], [-5.63, 11.884, 22.957], [2.608, 8.007, 22.957], [0.912, 14.792, 22.957], [-1.754, 14.549, 22.957], [-4.419, 14.307, 22.957], [3.82, 10.43, 22.957], [-3.207, 16.73, 22.957], [5.031, 12.853, 22.957]]}, "notes_on_the_results": {"warnings": ["The ceramic's top, from which the height is taken, is at its highest O, and 0.65 Å above the bare face's. Of the atoms in its outer 1 Å, 2 of 7 O have risen by 0.68 to 0.71 Å, 3 of 7 Sr have risen by 0.12 to 0.18 Å and 1 of 7 O has sunk by 0.12 Å. The rest have kept their heights within 0.1 Å."]}, "run_times": ["search of a film's placings with PET-MAD (116 atoms): 93 s on 16 vCPUs (Intel Xeon).", "r²SCAN+rVV10 relaxation of a slab, 5 runs (56 to 116 atoms): 25 to 446 s each on 16 vCPUs (AMD EPYC).", "r²SCAN+rVV10 levels of a slab (116 atoms): 82 s on 16 vCPUs (AMD EPYC)."]}